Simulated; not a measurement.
{"formula": "Cu3In3O8", "space_group": "P2_1/c", "property": "electric field gradients and quadrupole couplings", "method": {"name": "r²SCAN", "program": "dft", "known_error": "In our tests on 74 crystals, none a known magnet or with a U, 83 quadrupole couplings lay typically 10% from the measured ones, but small ones can be far off, and in four salts with nearly degenerate d orbitals Fe's Mössbauer splittings were mostly 1.6 to 3 times too large."}, "notes": ["The gradients are for atoms at rest. Vzz is the tensor's principal value of largest size. A coupling is the size of eQVzz/h, for the isotope's tabulated quadrupole moment Q (Stone, IAEA, INDC(NDS)-0833, 2021). A site's number counts its element's sites in the structure's order.", "Spin–orbit coupling is left out, which can move the gradients at and beside In. In our tests it moved some heavy elements' by next to nothing, and Bi's in Bi₂Se₃ by over half.", "The gradients are those of the magnetic state, whose order, uneven filling of the orbitals or slight distortion can give a site a gradient or an asymmetry that the structure's symmetry forbids. Where it makes a site's atoms differ, the largest is given. An NQR line leaves out the hyperfine field of that order, which would split it.", "The remaining notes are on the crystal's structure and ground state.", "r²SCAN can choose the wrong magnetic order, or give one to a crystal that really has none."], "caution": "The crystal's structure or ground state is in some doubt; see the notes after the results.", "structure": {"cell": {"a": 6.11, "b": 10.066, "c": 5.894, "beta": 110.75}, "sites": [["Cu", "2a", 0, 0, 0], ["Cu", "4e", 0.0242, 0.1922, 0.4954], ["In", "2d", 0.5, 0, 0.5], ["In", "4e", 0.4496, 0.6671, 0.477], ["O", "4e", 0.0197, 0.6511, 0.3353], ["O", "4e", 0.2975, 0.6561, 0.0792], ["O", "4e", 0.3227, 0.0128, 0.1031], ["O", "4e", 0.3522, 0.1724, 0.6242]], "relaxed_in": "r²SCAN", "starting_structure": "a calculated one from the Materials Project"}, "values": {"sites": {"Cu1": {"Vzz_1e21_V_per_m2": -6.29, "asymmetry": 0.25, "Vzz_axis": "at 87° to its shortest bond (to O)", "isotope": "63Cu", "quadrupole_coupling_size_MHz": 33.4, "highest_NQR_line_MHz": 16.9}, "Cu2": {"Vzz_1e21_V_per_m2": -5.99, "asymmetry": 0.07, "Vzz_axis": "at 70° to its shortest bond (to O)", "isotope": "63Cu", "quadrupole_coupling_size_MHz": 31.9, "highest_NQR_line_MHz": 16.0}, "In1": {"Vzz_1e21_V_per_m2": 10.1, "asymmetry": 0.21, "isotope": "115In", "quadrupole_coupling_size_MHz": 188, "highest_NQR_line_MHz": 31.2}, "In2": {"Vzz_1e21_V_per_m2": 6.5, "asymmetry": 0.16, "isotope": "115In", "quadrupole_coupling_size_MHz": 121, "highest_NQR_line_MHz": 20.2}, "O1": {"Vzz_1e21_V_per_m2": -11.6, "asymmetry": 0.62, "isotope": "17O", "quadrupole_coupling_size_MHz": 7.17, "highest_NQR_line_MHz": 2.02}, "O2": {"Vzz_1e21_V_per_m2": 3.53, "asymmetry": 0.42, "isotope": "17O", "quadrupole_coupling_size_MHz": 2.18, "highest_NQR_line_MHz": 0.634}, "O3": {"Vzz_1e21_V_per_m2": 6.83, "asymmetry": 0.41, "isotope": "17O", "quadrupole_coupling_size_MHz": 4.23, "highest_NQR_line_MHz": 1.23}, "O4": {"Vzz_1e21_V_per_m2": 2.67, "asymmetry": 0.18, "isotope": "17O", "quadrupole_coupling_size_MHz": 1.66, "highest_NQR_line_MHz": 0.493}}}, "ground_state": {"method": "r²SCAN", "program": "dft", "energy_above_hull_meV_per_atom": 32, "magnetic_order": "antiferromagnetic"}, "notes_on_the_results": {"notes": ["By Löwdin's projections, Cu1's d orbitals hold 9.19 electrons, and dxy + dx²−y² − (dxz + dyz)/2 − dz² is −0.62, with z along the axis of Vzz; Cu2's d orbitals hold 9.28 electrons, and dxy + dx²−y² − (dxz + dyz)/2 − dz² is −0.49, with z along the axis of Vzz. These counts move charge from anions to cations, so they compare only between sites with like neighbours, and to about 0.03 electron. A positive imbalance makes Vzz more positive, but uneven p orbitals, which aren't counted, often outweigh it.", "The remaining notes are on the crystal's structure and ground state.", "Without a U, the gap in r²SCAN of a compound with moments on an open d shell can be several times too narrow."]}, "run_times": {"this_property": ["r²SCAN single point with electric field gradients (56 atoms, 72 k-points, spin-polarised): 2.7 min on 16 vCPUs (AMD EPYC).", "r²SCAN single point (56 atoms, 72 k-points, spin-polarised): 3.3 min on 16 vCPUs (AMD EPYC).", "Together these used 96 vCPU-minutes."]}}